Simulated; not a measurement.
{"formula": "PbUO4", "space_group": "Pbcm", "property": "point defect", "of": {"defect": "Fe on U's site"}, "method": {"name": "DD-RSH-CAM supercell at one k-point, with the atoms held where r²SCAN left them after a search in PBEsol, and corrected for its size", "program": "VASP 6.6.1, with our DFT code for the band gap and the permittivities, and pydefect 0.10.1 for the correction", "known_error": "Only four levels of V to Ni in semiconductors were checked, which were 0.5 eV from measured ones on average and up to 1.2."}, "notes": ["Charges from +4 to −4 were calculated, in a supercell of 48 atoms whose images lie 9.7 Å apart. There, at one mean-value k-point, away from Γ, VASP relaxed 46 defect structures with PBEsol, and then, with r²SCAN, the best at each charge that the defect held. A relaxation stops, often at its first step in the second functional, once it is predicted to gain under 4 meV more in the first or 8 meV in the second, and that gain is counted. One that runs out of steps may have up to 50 meV left. The size correction (after Kumagai and Oba) uses a static permittivity of 24 to 52 by axis.", "Only the nearest neighbours are listed, so longer bonds may be left out.", "The remaining notes are on the crystal's structure and ground state.", "Where empty 5f levels set the gap, that in r²SCAN can be far narrower than a hybrid functional's, and we haven't tested it against measurement.", "With spin–orbit coupling a gap in r²SCAN is usually too narrow, so it needn't be nearer the real one than the gap without."], "caution": "Some of these results are doubtful; see the notes after them.", "structure": {"cell": {"a": 5.586, "b": 7.98, "c": 8.248}, "sites": [["Pb", "4d", 0.4947, 0.2049, 0.25], ["U", "4a", 0, 0, 0], ["O", "4c", 0.8425, 0.25, 0], ["O", "4d", 0.1357, 0.0395, 0.25], ["O", "8e", 0.2963, 0.0863, 0.5782]], "relaxed_in": "r²SCAN", "starting_structure": "a calculated one from the Materials Project"}, "values": {"host_band_gap_eV": 4.11, "stable_charges": null, "transition_levels": [{"charges": "+4/+3", "above_valence_band_eV": null, "below_conduction_band_eV": null}, {"charges": "+3/+1", "above_valence_band_eV": null, "below_conduction_band_eV": null}, {"charges": "+1/-3", "above_valence_band_eV": null, "below_conduction_band_eV": null}, {"charges": "-3/-4", "above_valence_band_eV": null, "below_conduction_band_eV": null}]}, "ground_state": {"method": "r²SCAN", "program": "our DFT code", "energy_above_hull_meV_per_atom": 0, "magnetic_order": "none"}, "notes_on_the_results": {"notes": ["VASP then ran DD-RSH-CAM on ten of the defect's structures and on the perfect cell, with the atoms held. Those are the states that were stable in r²SCAN or might become so, with any other spin that lay lowest in PBEsol but that neither of the two could hold, and the hybrid hasn't tested any other charge. The valence-band top is the perfect cell's highest level, moved by r²SCAN's step from its k-point to the true top, and the gap of 4.1 eV is DD-RSH-CAM's by our DFT code. These values leave out spin–orbit coupling, which narrows the ground state's gap by 0.31 eV. DD-RSH-CAM's share of exact exchange falls from 100% at short range to 18% at long range, which is the inverse of the crystal's electronic permittivity, and is half way between at 0.4 Å. Where a band edge is made of f levels, DD-RSH-CAM's gap can be far too wide. In our tests of CeO₂ and ThO₂, whose f shells are empty, it is 5.0 and 7.3 eV, where HSE06 gives 3.6 and 6.1.", "As the Fermi level rises through the gap, the defect's charge seems to go from +4 to +3, then +1, then −3, then −4. (+4/+3) isn't settled, and came out 0.19 eV above the valence-band top and 3.93 eV below the conduction-band bottom. (+3/+1) isn't settled, and came out 0.25 eV above the valence-band top and 3.86 eV below the conduction-band bottom. It takes more than one electron at once (negative U), and there the charge +2 lies 2.32 eV higher. (+1/−3) isn't settled: at a charge of 0, a further hole may well be held like the one before it, but this method can't show by how much. The charge of +1 may not be stable at all, since the state at a charge of 0 may lie lower. (−3/−4) isn't settled, and came out 1.49 eV above the valence-band top and 2.62 eV below the conduction-band bottom.", "Counting from the valence-band top, the study from r²SCAN's energies, in HSE06's gap of 3.1 eV, has (+4/−1) at 0.35 eV; (−1/−2) at 0.87 eV; (−2/−3) at 1.30 eV; (−3/−4) at 2.49 eV. That puts (+4/−1) 2.78 eV, (−1/−2) 2.26 eV, (−2/−3) 1.84 eV and (−3/−4) 0.65 eV below HSE06's conduction-band bottom. Not all of that study's levels are settled.", "At a charge of −4, with four unpaired electrons and 71% of the atoms' spin on one Fe, it has 6 O at 1.96 to 2.12 Å, where U had 6 O at 1.90 to 2.22 Å. At a charge of −3, with five unpaired electrons and 89% of the atoms' spin on one Fe, it has 6 O at 1.95 to 2.12 Å, where U had 6 O at 1.90 to 2.22 Å. At a charge of +1, with one unpaired electron and 62% of the atoms' spin on one Fe, it has 6 O at 1.68 to 2.15 Å, where U had 6 O at 1.90 to 2.22 Å, and lies 0.4 Å off the site, and one O atom has moved 1.2 Å off its site, and two O have formed a bond of 1.43 Å. At a charge of +3, with one unpaired electron and 42% of the atoms' spin on one Fe, it has 4 O at 1.61 to 1.81 Å, where U had 6 O at 1.90 to 2.22 Å (of which 2 O are now 2.62 to 3.09 Å away), and lies 0.8 Å off the site, and one O atom has moved 1.5 Å towards the defect's site, and two O have formed a bond of 1.30 Å. At a charge of +4, it has 4 O at 1.63 to 1.70 Å, where U had 6 O at 1.90 to 2.22 Å (of which 2 O are now 2.58 to 3.61 Å away), and lies 0.9 Å off the site, and one O atom has moved 1.5 Å towards the defect's site, and two O have formed a bond of 1.36 Å.", "At a charge of +1, DD-RSH-CAM leaves a force of 6.0 eV/Å, net of any in the perfect cell, on an atom, so that state might gain up to some tenths of an eV by relaxing.", "At a charge of +4 at least one starting structure didn't settle, or rearranged the whole cell, and is left out. Where Fe has a partly filled d or f shell, its levels are less sure, since its structures and spins come from semilocal functionals, and a hybrid too can misplace such a shell. At a charge of +2 a state with two unpaired electrons lay lowest in PBEsol, but had some of its charge in a band. So the one that was kept, with no unpaired electrons, may be an excited state, and that charge more stable than it seems. At a charge of +3 and +1 the host's own atoms have taken moments in the hybrid, which the runs without spin lack. That can make it far too stable, so these levels and energies can't be trusted. Much of the conduction-band bottom lies on U, whose 5f levels r²SCAN misplaces, so the defect's levels are less sure than usual. That near the valence-band top, and at so high a charge, (+4/+3) and (+3/+1) may not lie in the gap at all, given the error of the correction for the cell's size.", "These further numbers aren't settled. Another state at a charge of +2 isn't counted, since a carrier is held only weakly or loosely, and a distortion that wasn't calculated might trap it. If it is counted, then by DD-RSH-CAM's own states, at +4, +3, +2, +1, 0, −1, −2, −3 and −4, (0/−1) lies 1.20 eV inside the valence band, (+1/−3) lies 0.33 eV above the valence-band top and the uncounted state at a charge of +2 misses being stable by 1.78 eV. The energy of so spread a hole depends on the cell. At its one k-point, the perfect crystal's highest filled level lies 0.34 eV below the valence-band top, and the hole gains up to 0.36 eV by exchange with itself."]}, "run_times": {"this_property": ["Our DFT code, r²SCAN DFPT permittivity and Born charges with their ground state (24 atoms, 48 k-points, 192-point k-mesh for the field's response in a reduced basis): 4.2 min on 16 vCPUs (AMD EPYC).", "Our DFT code, RPA@r²SCAN dielectric matrix at one q-point with its ground state (24 atoms, 2 k-points, 1,534 empty bands, 150 eV screening cutoff): 88 s on 16 vCPUs (Intel Xeon).", "Our DFT code, DD-RSH-CAM single point (24 atoms, 36 k-points): 2.5 min on 16 vCPUs (AMD EPYC).", "Our DFT code, r²SCAN single point (24 atoms, 24 k-points): 27 s on 4 vCPUs (AMD EPYC).", "Our DFT code, HSE06 single point (24 atoms, 36 k-points): 97 s on 16 vCPUs (AMD EPYC).", "Our DFT code, r²SCAN single point with band energies (24 atoms, 54 k-points, bands at 4 k-points): 12 s on 4 vCPUs (AMD EPYC).", "Our DFT code, r²SCAN DFPT Γ-point phonons, permittivity and Born charges with their ground state (24 atoms, 48 k-points, 192-point k-mesh for the field's response in a reduced basis): 17 min on 16 vCPUs (AMD EPYC).", "pydefect, finite-size charge corrections, 60 runs: 2 to 3 s each on 4 vCPUs, summing to 2.1 min.", "Its runs, timed or not, include those on the perfect crystal, and the semilocal search for the defect's structures."]}}